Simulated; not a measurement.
{"formula": "PtIrO4", "space_group": "P2/m", "property": "magnetic ground state among collinear orders", "method": {"name": "r²SCAN", "program": "The DFT code, and the DFT code for spin–orbit coupling, in r²SCAN's locally collinear form", "known_error": "On oxides and halides that come out as metals without a U in our tests, it told rightly whether a magnet has a net moment or is an antiferromagnet in 25 of 44, and gave moments to 32 of 38 that have no magnetic order. Its competing phases and elements may have used any of our builds. Put on one zero, their energies agreed within 0.13 meV per atom in nine of ten, but about one magnetic run in fifty ended in another state."}, "notes": ["The moments are spins alone, and a site's is that within a sphere whose radius is about 0.4 of its atom's shortest bond. That holds only a third to three quarters of a 4d or 5d ion's spin.", "A label such as O1 counts that element's sites, in the structure's order.", "The values with spin–orbit coupling rest on a further run, with no atom moved and the spins started along c. All the others leave it out.", "Without a U, r²SCAN can turn an insulating oxide or halide with moments into a metal.", "The magnetic orders were compared without spin–orbit coupling, which is strong on Ir, and can change which is lowest.", "r²SCAN can give a metal moments that are too large, or that the real one lacks, and can choose the wrong order."], "caution": "Some of these results are doubtful; see the notes after them.", "structure": {"cell": {"a": 4.439, "b": 3.166, "c": 4.579, "beta": 90.16}, "sites": [["Pt", "1a", 0, 0, 0], ["Ir", "1h", 0.5, 0.5, 0.5], ["O", "2m", 0.2865, 0, 0.6658], ["O", "2n", 0.2254, 0.5, 0.1645]], "relaxed_in": "r²SCAN", "starting_structure": "a calculated one from the Open Quantum Materials Database"}, "values": {"magnetic_order": "antiferromagnetic", "kind_of_order_is_decided_in_this_method": true, "net_moment_μB_per_formula_unit": 0.0, "site_moments_μB": {"Ir": [0.36, -0.36], "O1": [0.09, -0.09], "O2": [0.07, -0.07]}, "with_spin_orbit": {"sizes_of_spin_moments_μB": {"Ir": 0.32}}, "without_it_on_the_same_k_points": {"sizes_of_spin_moments_μB": {"Ir": 0.36}}, "list_of_orders": [{"order": "spins opposed in none of the Ir–Ir pairs at 3.16 Å, all at 4.44 Å and all at 4.58 Å", "energy_meV_per_magnetic_atom": -8.2}, {"order": "the ground state's order (spins opposed in none of the Ir–Ir pairs at 3.16 Å, all at 4.44 Å and none at 4.58 Å)", "energy_meV_per_magnetic_atom": -7.8}, {"order": "parallel spins", "energy_meV_per_magnetic_atom": 0}, {"order": "spins opposed in all of the Ir–Ir pairs at 3.16 Å, all at 4.44 Å and none at 4.58 Å (0.2 μB on Ir)", "energy_meV_per_magnetic_atom": 11.6}]}, "ground_state": {"method": "r²SCAN", "program": "The DFT code, and the DFT code for spin–orbit coupling, in r²SCAN's locally collinear form", "energy_above_hull_meV_per_atom": 24}, "notes_on_the_results": {"notes": ["By their coarse meshes of k-points, the list's energies can be several meV off.", "Spins are parallel out to 3.17 Å, and opposed in all of the Ir–Ir pairs at 4.44 Å and in none at 4.58 Å. The spins form alternating (100) layers, 4.4 Å apart.", "This is the lowest state found from ten collinear starts. The list's distances and energies, per Ir, are from rougher runs with fewer k-points, on the structure relaxed from parallel spins. With the two compared states relaxed and with the full k-points, this state lies 9.1 meV per Ir below parallel spins. The order that is lowest in the list has no final run to set against this one, so the pattern of the opposed spins is in doubt. The list leaves out further states, from +12.5 up.", "Spin–orbit coupling takes the ground state's density of states at the Fermi level from 0.25 to 0.17 per eV per atom. The states vary steeply with energy near the Fermi level, so their average can be far from the density at that level itself.", "The spins' common axis was held where it started, and another may be lower in energy.", "With spin–orbit coupling, Ir's spin density can point many ways within each atom, and r²SCAN has no unique form for that. The run with it takes the locally collinear form, which follows the spin's direction at each point. The gap and Ir's spin can depend strongly on that choice, and on the code. The projected form, which is the DFT code's default and takes only the spin along one axis, tends to give narrower gaps, and the multicollinear form wider ones. None is known to be the most accurate.", "The integral of the spin density's size, whatever its direction, is 0.84 μB per formula unit with the coupling and 0.90 without it."]}}